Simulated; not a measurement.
{"formula": "Na6(SO4)2ClF", "space_group": "Fm-3m", "property": "band gap under pressure", "method": {"name": "r²SCAN, from cells of slightly less and more volume with the shape and atoms relaxed, at 0 K", "program": "dft", "known_error": "In our tests of r²SCAN on nine mostly stiff crystals without moments, the gap's dE/d ln V was on average 1.0 eV from the measured one and its dE/dP 7 meV per GPa, though a soft crystal's error per GPa can be many times that."}, "notes": ["The remaining notes are on the crystal's structure and ground state.", "The gap in r²SCAN is typically 20 to 30% too narrow, by our tests."], "structure": {"cell": {"a": 10.037}, "sites": [["Na", "24e", 0.2782, 0, 0], ["S", "8c", 0.25, 0.25, 0.25], ["Cl", "4a", 0, 0, 0], ["O", "32f", 0.3353, 0.3353, 0.3353], ["F", "4b", 0.5, 0.5, 0.5]], "relaxed_in": "r²SCAN", "starting_structure": "a measured one from the Crystallography Open Database"}, "values": {"gap_slope_with_pressure_meV_per_GPa": 82.6, "gap_slope_with_log_volume_eV": -3.86, "least_direct_gap_slope_with_log_volume_eV": -3.79, "hydrostatic_bulk_modulus_GPa": 46.7}, "ground_state": {"method": "r²SCAN", "program": "dft", "energy_above_hull_meV_per_atom": 0, "band_gap_eV": 5.62, "magnetic_order": "none"}, "notes_on_the_results": {"notes": ["With 2% less and more volume (steps of 0.02 in ln V), and the shape and atoms relaxed, the pressure changes by +0.98 and −0.89 GPa, which is a bulk modulus of 46.7 GPa.", "The r²SCAN gap changes by +77 meV when squeezed and by −78 meV when stretched, so dE/d ln V is −3.86 eV and dE/dP is 82.6 meV per GPa.", "The least direct gap changes by +75 meV when squeezed and by −76 meV when stretched, so its dE/d ln V is −3.79 eV and its dE/dP is 81.0 meV per GPa."]}, "run_times": {"this_property": ["r²SCAN relaxation in a fixed cell, 3 runs (18 atoms, 6×6×6 k-mesh): from 8 s (2 steps) to 11 s (4 steps) on 16 vCPUs (AMD EPYC), summing to 29 s.", "r²SCAN single point with band energies, 3 runs (18 atoms, 4×4×4 k-mesh, bands at 8 k-points): 8 s each on 4 vCPUs (AMD EPYC), summing to 24 s.", "Together these used 9.3 vCPU-minutes."]}}